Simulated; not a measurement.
{"formula": "Zn3(PO4)2·H2O", "space_group": "P2_1/c", "property": "electric field gradients and quadrupole couplings", "method": {"name": "r²SCAN", "program": "dft", "known_error": "In our tests on 74 crystals, 83 quadrupole couplings of various elements lay typically 10% from the measured ones, and within 25% four times in five, though small ones can be far off."}, "notes": ["The gradients are for atoms at rest. Vzz is the tensor's principal value of largest size. A coupling is the size of eQVzz/h, for the isotope's tabulated quadrupole moment Q (Stone, IAEA, INDC(NDS)-0833, 2021). A site's number counts its element's sites in the structure's order.", "Our tests had no ²H. Where water or a CH₃, NH₃ or NH₄ group turns, a measured coupling is an average, and can be far smaller.", "The remaining notes are on the crystal's structure and ground state.", "The gap in r²SCAN is typically 20 to 30% too narrow, by our tests."], "caution": "Some of these results are doubtful; see the notes after them.", "structure": {"cell": {"a": 8.703, "b": 4.872, "c": 16.692, "beta": 94.96}, "sites": [["Zn", "4e", 0.0652, 0.2028, 0.3464], ["Zn", "4e", 0.1711, 0.2016, 0.5558], ["Zn", "4e", 0.4195, 0.0083, 0.8194], ["H", "4e", 0.4181, 0.715, 0.0662], ["H", "4e", 0.4311, 0.0468, 0.4071], ["P", "4e", 0.1834, 0.7072, 0.4444], ["P", "4e", 0.2632, 0.0075, 0.2172], ["O", "4e", 0.0365, 0.6475, 0.9031], ["O", "4e", 0.1157, 0.66, 0.7096], ["O", "4e", 0.1378, 0.1011, 0.9515], ["O", "4e", 0.2192, 0.6747, 0.0289], ["O", "4e", 0.242, 0.2322, 0.2826], ["O", "4e", 0.3046, 0.1545, 0.1403], ["O", "4e", 0.316, 0.7445, 0.3929], ["O", "4e", 0.4062, 0.6713, 0.7418], ["O", "4e", 0.4718, 0.232, 0.4174]], "relaxed_in": "r²SCAN", "starting_structure": "a calculated one from the Materials Project"}, "values": {"sites": {"Zn1": {"Vzz_1e21_V_per_m2": 5.87, "asymmetry": 0.34, "Vzz_axis": "at 87° to its shortest bond (to O)", "isotope": "67Zn", "quadrupole_coupling_size_MHz": 17.3, "highest_NQR_line_MHz": 5.08}, "Zn2": {"Vzz_1e21_V_per_m2": -4.86, "asymmetry": 0.35, "Vzz_axis": "at 14° to its shortest bond (to O)", "isotope": "67Zn", "quadrupole_coupling_size_MHz": 14.3, "highest_NQR_line_MHz": 4.2}, "Zn3": {"Vzz_1e21_V_per_m2": 5.23, "asymmetry": 0.27, "Vzz_axis": "at 81° to its shortest bond (to O)", "isotope": "67Zn", "quadrupole_coupling_size_MHz": 15.4, "highest_NQR_line_MHz": 4.57}, "H1": {"Vzz_1e21_V_per_m2": 3.54, "asymmetry": 0.12, "isotope": "2H", "quadrupole_coupling_size_MHz": 0.245, "highest_NQR_line_MHz": 0.191}, "H2": {"Vzz_1e21_V_per_m2": 3.45, "asymmetry": 0.12, "isotope": "2H", "quadrupole_coupling_size_MHz": 0.239, "highest_NQR_line_MHz": 0.186}, "P1": {"Vzz_1e21_V_per_m2": -2.49, "asymmetry": 0.79}, "P2": {"Vzz_1e21_V_per_m2": 1.04, "asymmetry": 0.67}, "O1": {"Vzz_1e21_V_per_m2": 8.43, "asymmetry": 1.0, "isotope": "17O", "quadrupole_coupling_size_MHz": 5.22, "highest_NQR_line_MHz": 1.38}, "O2": {"Vzz_1e21_V_per_m2": 11.1, "asymmetry": 0.18, "isotope": "17O", "quadrupole_coupling_size_MHz": 6.88, "highest_NQR_line_MHz": 2.05}, "O3": {"Vzz_1e21_V_per_m2": -9.02, "asymmetry": 0.83, "isotope": "17O", "quadrupole_coupling_size_MHz": 5.58, "highest_NQR_line_MHz": 1.52}, "O4": {"Vzz_1e21_V_per_m2": 8.94, "asymmetry": 0.46, "isotope": "17O", "quadrupole_coupling_size_MHz": 5.53, "highest_NQR_line_MHz": 1.6}, "O5": {"Vzz_1e21_V_per_m2": -9.09, "asymmetry": 0.98, "isotope": "17O", "quadrupole_coupling_size_MHz": 5.63, "highest_NQR_line_MHz": 1.49}, "O6": {"Vzz_1e21_V_per_m2": 9.64, "asymmetry": 0.65, "isotope": "17O", "quadrupole_coupling_size_MHz": 5.97, "highest_NQR_line_MHz": 1.67}, "O7": {"Vzz_1e21_V_per_m2": 9.01, "asymmetry": 0.45, "isotope": "17O", "quadrupole_coupling_size_MHz": 5.58, "highest_NQR_line_MHz": 1.61}, "O8": {"Vzz_1e21_V_per_m2": 8.81, "asymmetry": 0.89, "isotope": "17O", "quadrupole_coupling_size_MHz": 5.46, "highest_NQR_line_MHz": 1.47}, "O9": {"Vzz_1e21_V_per_m2": -13.0, "asymmetry": 0.76, "isotope": "17O", "quadrupole_coupling_size_MHz": 8.06, "highest_NQR_line_MHz": 2.22}}}, "ground_state": {"method": "r²SCAN", "program": "dft", "energy_above_hull_meV_per_atom": 0, "magnetic_order": "none"}, "notes_on_the_results": {"notes": ["Where the asymmetry is near 1, Vzz's sign and axis say little."]}, "run_times": {"this_property": ["r²SCAN single point with electric field gradients (64 atoms, 70 k-points): 53 s on 16 vCPUs (AMD EPYC)."]}}